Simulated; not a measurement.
{"formula": "NaCoRuCl6", "space_group": "C2", "property": "refractive index and optical absorption", "method": {"name": "r²SCAN+U by independent particles, moved to HSE06's gap, without excitons, local fields, phonons or spin–orbit coupling", "program": "dft", "known_error": "We have no test on magnets, and in our tests on 54 other crystals with direct gaps over 1.2 eV, it missed the refractive index measured below the gap by 3% on average."}, "notes": ["HSE06 can hold up moments and open a false gap in a compound that is really a metal, as many with one d electron or a mixed valence are.", "The onsets share the error of HSE06's gap. In our tests on 44 magnetic insulators of 3d metals, HSE06 missed the measured gap, mostly an edge of absorption, by 0.7 eV on average, and was usually too wide.", "The remaining notes are on the crystal's structure and ground state.", "The crystal's structure is within 0.1 Å of space group P312.", "r²SCAN+U can choose the wrong magnetic order, or give one to a crystal that really has none.", "With a U, an order of the d orbitals can distort a crystal far more than it really does."], "caution": "Some of these results are doubtful; see the notes after them.", "values": {"refractive_index_at_long_wavelengths": 1.93, "electronic_permittivity": 3.74, "refractive_index_at_589_nm": 2.15, "refractive_index_at_589_nm_by_polarisation": {"at 18° from a": 2.01, "along b": 2.16, "at 19° from c": 2.28}, "birefringence_at_long_wavelengths": 0.112, "birefringence_at_589_nm": 0.275, "abbe_number": null, "onset_of_direct_absorption_at_1_per_μm_eV": 2.08, "onset_above_band_gap_eV": 0.03, "onset_of_direct_absorption_at_10_per_μm_eV": 2.54, "direct_absorption_at_589_nm_per_μm": 2.2, "efficiency_of_an_ideal_solar_cell_0.5_μm_thick_by_direct_absorption_percent": 15.3}, "structure": {"cell": {"a": 6.244, "b": 10.713, "c": 6.134, "beta": 90.52}, "sites": [["Na", "2a", 0, 0, 0], ["Co", "2b", 0, 0.6714, 0.5], ["Ru", "2b", 0, 0.334, 0.5], ["Cl", "4c", 0.1365, 0.4986, 0.7231], ["Cl", "4c", 0.1713, 0.1863, 0.7215], ["Cl", "4c", 0.1858, 0.8249, 0.7211]], "relaxed_in": "r²SCAN+U (U = 2.3 eV on Co)", "starting_structure": "a calculated one from the Alexandria database"}, "ground_state": {"method": "r²SCAN+U", "program": "dft", "energy_above_hull_meV_per_atom": 14, "magnetic_order": "antiferromagnetic"}, "notes_on_the_results": {"notes": ["Every transition is moved up by 1.45 eV, which makes the least direct gap 2.05 eV, as in HSE06. That is also its band gap.", "The transition across r²SCAN+U's least direct gap is forbidden or nearly so: its Kane energy 2|p|²/m is under 0.01 eV. No transition at that point up to 3.0 eV higher has a mean Kane energy of 1 eV.", "Some polarisation reaches 1 per μm at 2.06 eV, and at 2.36 eV all of them do, a spread of 0.30 eV. The first polarisation lies at 12° from c and the last along b, 90° apart.", "Up to 9 eV, the mean ε₂, smoothed by 0.1 eV, has peaks of 1.0 at 2.5 eV, 1.2 at 3.7 eV, 1.1 at 4.4 eV and 4.3 at 6.4 eV.", "Light of 589 nm lies above the direct gap, so the index there is the real part of a complex one, which we haven't tested and which can change fast with the wavelength. The mean index doesn't rise from 656 nm to 486, where it is 2.03 and 1.99, so it has no Abbe number.", "Sunlight (AM1.5G) offers 13.6 mA/cm² above the band gap of 2.05 eV, of which a film 500 nm thick on a mirror, with no reflection at its front, absorbs 9.6. With only the radiative loss of a perfect absorber with that gap, a film's efficiency would be 15.3%. That is as uncertain as the absorption near the edge.", "The shift exceeds the gap that it corrects, so the strength of the absorption near the edge is uncertain. Where that absorption is strong, the index is uncertain too, even at long wavelengths. In a magnet one shift for all transitions is crude, and those within an ion's own shell, which colour many such crystals, are missing.", "The remaining notes are on the crystal's structure and ground state.", "The crystal's relaxation began in space group P312 with 9 atoms in the primitive cell, and didn't keep that symmetry.", "The crystal has moments on Ru, which has no U, and in our tests on such compounds the gap in r²SCAN+U was typically a third of HSE06's.", "The ground state leaves out spin–orbit coupling, which is strong on Ru, and can change or remove the moments, and with them the order and any gap."]}, "run_times": {"this_property": ["HSE06 single point with band energies (18 atoms, 18 k-points, bands at 7 k-points, spin-polarised): 2.7 min on 16 vCPUs (Intel Xeon).", "r²SCAN+U single point with independent-particle optics (18 atoms, 90 k-points, 45-point k-mesh for the optics, 181 bands, k·p interpolation between the k-points, spin-polarised): 3.5 min on 16 vCPUs (Intel Xeon).", "r²SCAN+U single point with independent-particle optics (18 atoms, 90 k-points, 1 k-point for the optics, 47 empty bands, spin-polarised): 1.9 min on 16 vCPUs (Intel Xeon).", "Together these used 2.2 vCPU-hours."]}}